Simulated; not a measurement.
{"formula": "CsClO4", "space_group": "Pnma", "property": "spin–orbit splittings at the band edges", "method": {"name": "r²SCAN with spin–orbit coupling", "program": "dft", "known_error": "In our tests on 11 semiconductors with no atom heavier than tellurium, r²SCAN's split-off energies were typically 5% under the measured ones (in Carrier and Wei, arXiv:cond-mat/0403409), while its gaps are usually too narrow, and its spin splittings have had only one test against measurement (Sakano et al., arXiv:1205.3005)."}, "notes": ["The bands, and so the gap, were made self-consistent with spin–orbit coupling, with no atom moved.", "The crystal has an inversion, which with time reversal keeps every level twofold, so no band's spins are split.", "Coordinates of k are in the reciprocal axes of the conventional cell.", "The remaining notes are on the crystal's structure and ground state.", "The gap in r²SCAN is typically 20 to 30% too narrow, by our tests."], "structure": {"cell": {"a": 9.943, "b": 5.951, "c": 7.856}, "sites": [["Cs", "4c", 0.187, 0.25, 0.1621], ["Cl", "4c", 0.0603, 0.25, 0.6962], ["O", "4c", 0.1644, 0.25, 0.5674], ["O", "4c", 0.4288, 0.25, 0.8815], ["O", "8d", 0.0752, 0.0515, 0.8026]], "relaxed_in": "r²SCAN", "starting_structure": "a calculated one from the Materials Project"}, "values": {"r²SCAN_gap_without_the_coupling_eV": 6.58, "r²SCAN_gap_with_the_coupling_eV": 6.58, "valence_top_at": "near k = (0.08, 0.25, 0.33)", "conduction_bottom_at": "Γ", "valence_spin_splitting_meV": 0, "valence_spin_splitting_coefficient_α_eV_Å": 0, "conduction_spin_splitting_meV": 0, "conduction_spin_splitting_coefficient_α_eV_Å": 0}, "ground_state": {"method": "r²SCAN", "program": "dft", "energy_above_hull_meV_per_atom": 16, "magnetic_order": "none"}, "notes_on_the_results": {"notes": ["Without the coupling, neither edge is a threefold level that lies clear of the other bands, so no split-off energy is given."]}, "run_times": {"this_property": ["r²SCAN+SOC single point with band energies (24 atoms, 24 k-points, with a search for the band edges over many further k-points): 24 s on 16 vCPUs (AMD EPYC)."]}}